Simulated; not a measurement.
{"formula": "Sc3IrZn", "space_group": "Cmcm", "property": "plasma frequency and Fermi velocity", "method": {"name": "r²SCAN", "program": "The DFT code and BoltzTraP2 26.3.1", "known_error": "In our tests on 28 metals, its plasma frequencies missed the measured ones by 13% in the median and were mostly too high, most of all in the magnets Fe and FeSn, at 1.7 and 2.6 times the measured."}, "notes": ["BoltzTraP2 interpolated the bands from 192 irreducible k-points. The sums over the Fermi surface are at 300 K, without spin–orbit coupling. The plasma frequency is Drude's, unscreened. All electrons are taken to have one mean free path λ, which isn't calculated. Correlations that make electrons heavier are left out."], "structure": {"cell": {"a": 4.616, "b": 17.946, "c": 4.627}, "sites": [["Sc", "4c", 0, 0.071, 0.25], ["Sc", "4c", 0, 0.2497, 0.25], ["Sc", "4c", 0, 0.4275, 0.25], ["Ir", "4c", 0, 0.8425, 0.25], ["Zn", "4c", 0, 0.6599, 0.25]], "relaxed_in": "r²SCAN", "starting_structure": "a calculated one from the Alexandria database"}, "values": {"plasma_frequency_eV": 2.41, "rms_fermi_velocity_1e5_m_per_s": 3.22, "resistivity_times_mean_free_path_1e-16_ohm_m2": 29.5, "lowest_plasma_frequency_eV": 1.6, "highest_plasma_frequency_eV": 2.91, "resistivity_times_mean_free_path_along_best_axis_1e-16_ohm_m2": 21.0, "resistivity_times_mean_free_path_along_worst_axis_1e-16_ohm_m2": 67.3}, "ground_state": {"method": "r²SCAN", "program": "dft", "energy_above_hull_meV_per_atom": 73, "magnetic_order": "none"}, "notes_on_the_results": {"notes": ["The plasma frequency is 2.91 eV along c, 2.52 along a and 1.60 along b, with a root mean square of 2.41. On their own k-mesh, these sums have 0.41 states per eV and atom at the Fermi level.", "The resistivity times λ is 21.0 × 10⁻¹⁶ Ω m² along c, 25.5 along a and 67.3 along b, with a harmonic mean of 29.5."]}, "run_times": {"this_property": ["r²SCAN single point with band energies, 3 runs (10 atoms, 280 k-points): from 7 s (bands at 79 k-points) to 17 s (bands at 320 k-points) on 16 vCPUs, summing to 32 s.", "BoltzTraP2, band interpolation and Boltzmann transport, 2 runs (10 atoms, 8 bands): 3 s (79 irreducible k-points) and 3 s (192 irreducible k-points) on 4 vCPUs (AMD EPYC).", "Together these used 8.9 vCPU-minutes."]}}